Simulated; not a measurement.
{"formula": "PuSbTe", "space_group": "P4/nmm", "property": "orbital make-up of the electronic states", "method": {"name": "r²SCAN+rVV10, with Löwdin's projections of the states", "program": "our DFT code", "known_error": "In our tests on 61 crystals, our DFT code and VASP agreed within 0.05 eV on a centre and 1 point on a share nine times in ten, but another choice of orbitals often changes a share by 10 to 60% of itself, and typically moves a centre by 0.1 eV, or by 0.3 for an early metal's d and 0.7 for a metal's p."}, "notes": ["Our DFT code projects the states on free atoms' orbitals, made orthogonal by Löwdin's method, and our own script averages over energy, so counts and shares are approximate.", "A shell's centre is the mean energy of the middle 80% of its filled states, over all its element's atoms, and its marks are the means around their 10% and 90% points. Its count includes its share of the bonds, so a formally empty shell has one too.", "Energies are from the Fermi level, and states are counted down to −12 eV, or −17 for Pu 6d, Sb 5s, Sb 5p, Te 5s and Te 5p. A shell may have gaps between its marks, so its centre is a mean and needn't be a level. Weight in a distant band can pull a mark far out, and the centre too.", "In reality the 5f states of Pu are much changed by spin–orbit coupling and by correlation, which are left out, so their figures are only a rough guide.", "Densities of states are of both spins, and are converged to about 5%, except beside narrow peaks and in dips. Those at the Fermi level are averaged over about 0.1 eV, so beside a steep edge they take in its tail.", "The rest of the states lies in shells that aren't named, such as most elements' outer s, or in no orbital, as between the atoms. Most metals' empty p shells aren't projected on, so their neighbours' counts and shares take in part of that weight.", "The d shell of Pu is wide enough to take in part of the neighbours' states, so its weight in the filled states and at the Fermi level can be too high.", "These states are calculated without spin–orbit coupling, which would split Sb 5p and Te 5p.", "The remaining notes are on the crystal's structure and ground state.", "A partly filled 5f shell has several states in r²SCAN, and a calculation can end in one that is up to 0.1 eV per atom above the lowest, with another gap and another ranking of the magnetic orders. In our tests, r²SCAN's volumes for metals with moments on plutonium ran from 6% too small to 10% too large.", "The ground state's moments on plutonium are the spins alone, without the orbital moments that spin–orbit coupling brings. The real moments on plutonium, and their order, may be quite different, and in many such metals they vanish.", "DFT can miss strong correlation in the 5f bands of plutonium, so the real states at the Fermi level may be quite different.", "r²SCAN+rVV10 can give a metal moments that are too large, or that the real one lacks, and can choose the wrong order."], "values": {"filled_shells": {"Pu 6d": {"electrons_per_atom": 2.4, "centre_eV": null, "lower_mark_eV": null, "upper_mark_eV": -1.1}, "Pu 5f": {"electrons_per_atom": 5.4, "centre_eV": -1.11, "lower_mark_eV": -2.0, "upper_mark_eV": -0.5}, "Sb 5s": {"electrons_per_atom": 1.6, "centre_eV": -9.13, "lower_mark_eV": -11.3, "upper_mark_eV": -4.4}, "Sb 5p": {"electrons_per_atom": 3.2, "centre_eV": -2.76, "lower_mark_eV": null, "upper_mark_eV": -0.8}, "Te 5s": {"electrons_per_atom": 1.5, "centre_eV": -11.05, "lower_mark_eV": -11.6, "upper_mark_eV": -9.9}, "Te 5p": {"electrons_per_atom": 4.2, "centre_eV": -2.69, "lower_mark_eV": -4.3, "upper_mark_eV": -1.1}}, "states_at_the_fermi_level_per_eV_per_atom": 0.17, "mean_states_per_eV_per_atom_in_ranges_from_the_fermi_level": {"−1.5 to 0 eV": 1.38, "−0.3 to 0 eV": 0.41, "0 to 0.3 eV": 0.7, "0 to 1.5 eV": 0.6}, "shares_at_the_fermi_level_percent": {"Pu 5f": 47, "Sb 5p": 29, "Te 5p": 9, "Pu 6d": 8, "Sb 5s": 4, "the rest": 2}, "states_at_the_fermi_level_per_eV_per_atom_of_its_element": {"Pu 6d": 0.041, "Pu 5f": 0.24, "Sb 5s": 0.021, "Sb 5p": 0.15, "Te 5s": 0.001, "Te 5p": 0.045}}, "structure": {"origin_choice": 2, "cell": {"a": 4.324, "c": 9.202}, "sites": [["Pu", "2c", 0.25, 0.25, 0.2778], ["Sb", "2a", 0.75, 0.25, 0], ["Te", "2c", 0.25, 0.25, 0.6337]], "relaxed_in": "r²SCAN+rVV10", "starting_structure": "a calculated one from the Materials Project"}, "ground_state": {"method": "r²SCAN+rVV10", "program": "our DFT code", "energy_above_hull_meV_per_atom": 0, "magnetic_order": "antiferromagnetic"}, "notes_on_the_results": {"notes": ["Part of Pu 6d lies far down, among the s bands, which pull its lower mark down to −10.8 eV, and can pull its centre too, which comes out at −3.82 eV, so neither is given as a value.", "Part of Sb 5p lies far down, among the s bands, which pull its lower mark down to −6.6 eV, so that isn't given as a value.", "Within 1.5 eV of the Fermi level the density of states, per eV and atom and averaged over about 0.1 eV, is highest (2.54) at −1.00 eV. It stays above half of that from −1.73 to −0.73 eV, which reaches beyond those 1.5 eV. Within 1.5 eV of the Fermi level it is lowest (0.17) at the Fermi level."]}, "run_times": {"this_property": ["Our DFT code, r²SCAN+rVV10 single point with density of states (12 atoms, 192 k-points, 900-point k-mesh for the density of states, spin-polarised): 41 s on 16 vCPUs (AMD EPYC)."]}}